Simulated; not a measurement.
{"formula": "Ba2Ca2BiPO", "space_group": "I4mm", "property": "large polarons", "method": {"name": "r²SCAN+rVV10, by Fröhlich's model and Feynman's solution of it, from the band masses, the Born charges and the vibrations at Γ, with the response to a field in r²SCAN", "program": "dft", "known_error": "In our tests on six simple semiconductors and halides, the electrons' coupling lay within 20% of the value that follows from measurements in five (listed by Devreese, arXiv:cond-mat/0004497) and was half of it in CuCl (whose measured phonon we took from memory), and holes, edges of d or f bands and compounds of Pb, Bi or Po weren't tested."}, "notes": ["Spin–orbit coupling is left out. Where an edge is made of the levels of Bi, other than s levels, it can change that carrier's mass severalfold, and the other values change with the mass.", "Masses are in electron masses, at the polar phonons' energy from each band edge, and α is the Fröhlich coupling. The model leaves out short-range forces, which can trap a carrier whatever its α.", "Here k is in the reciprocal vectors of the cell that is given.", "The remaining notes are on the crystal's structure and ground state.", "The ground state's two gaps alone don't show whether spin–orbit coupling has inverted the bands.", "Without spin–orbit coupling, the gap in r²SCAN+rVV10 of a compound of Pb, Bi or Po can be far wider than the real one, as it is in PbTe and Bi₂Te₃.", "With spin–orbit coupling a gap in r²SCAN+rVV10 is usually too narrow, unless the bands are inverted, so it needn't be nearer the real one than the gap without."], "caution": "Some of these results are doubtful; see the notes after them.", "structure": {"cell": {"a": 4.769, "c": 17.398}, "sites": [["Ba", "2a", 0, 0, 0], ["Ba", "2a", 0, 0, 0.3401], ["Ca", "4b", 0, 0.5, 0.1563], ["Bi", "2a", 0, 0, 0.7905], ["P", "2a", 0, 0, 0.5407], ["O", "2a", 0, 0, 0.1526]], "relaxed_in": "r²SCAN+rVV10", "starting_structure": "a calculated one from the Open Quantum Materials Database"}, "values": {"electron_frohlich_coupling": 0.884, "electron_polaron_binding_meV": 24, "electron_polaron_mass_m_e": 0.24, "hole_frohlich_coupling": 1.12, "hole_polaron_binding_meV": 31, "hole_polaron_mass_m_e": 0.41, "mean_longitudinal_polar_phonon_meV": 27}, "ground_state": {"method": "r²SCAN+rVV10", "program": "dft", "energy_above_hull_meV_per_atom": 21, "magnetic_order": "none"}, "notes_on_the_results": {"notes": ["ε∞ is 8.16 and ε₀ is 21.5, and 1/ε∞ − 1/ε₀, as a mean over directions, is 0.0766. The longitudinal polar modes that screen most lie between 13 and 43 meV. One mean stands for them only roughly.", "Electrons, at the zone-boundary point k = (0, 0, 1): the conductivity mass is 0.20, and α uses ⟨√m⟩² = 0.23. Summed over the polar modes, α is 0.88, and with a mean phonon of 27 meV the length √(ħ/2mω) is 24.7 Å. The polaron is bound by 24.0 meV, and its mass is 0.24. With the band's anisotropy, the coupling is taken to add to the polaron's mass as α = 1.05 would in a round band. By direction and band, the masses run from about 0.14 to 1.1 or more, so one mass stands for them only roughly.", "Holes, at the zone-boundary point k = (0, 0, 1): the conductivity mass is 0.32, and α uses ⟨√m⟩² = 0.37, over 2 bands. Summed over the polar modes, α is 1.12, and with a mean phonon of 27 meV the length √(ħ/2mω) is 19.5 Å. The polaron is bound by 30.5 meV, and its mass is 0.41. With the band's anisotropy, the coupling is taken to add to the polaron's mass as α = 1.42 would in a round band. By direction and band, the masses run from about 0.11 to 2.8 or more, so one mass stands for them only roughly.", "With so narrow a calculated gap, ε∞ and a light band's mass can be far off, and the polarons' values with them.", "Spin–orbit coupling more than halves the gap in r²SCAN+rVV10, so these values, which leave it out, may be far off."]}, "run_times": {"this_property": ["r²SCAN+rVV10 finite-difference Γ-point phonons with their ground state (7 atoms, 243 k-points): 1.9 min on 16 vCPUs (Intel Xeon).", "r²SCAN DFPT permittivity and Born charges with their ground state (7 atoms, 243 k-points, further k-points of its own for the field's response): 54 s on 16 vCPUs (Intel Xeon).", "r²SCAN+rVV10 single point with band energies (7 atoms, 147 k-points, bands at 49 k-points): 27 s on 4 vCPUs (Intel Xeon).", "Together these used 46 vCPU-minutes."]}}